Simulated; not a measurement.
{"film": "amorphous Ta₃N₅", "guest": "Mo", "charge": "+6", "method": "Plane-wave PAW DFT in our DFT code, at Γ, in fixed periodic cells with one added atom of the guest. Many starts were proposed by a learned potential, and r²SCAN found every structure here, with a cutoff of 330 eV, coarse grids and a held total spin. Energies are single points at those structures, with a free spin and the program's search for lower electronic states, in r²SCAN, r²SCAN+rVV10 and PBEsol at 570 eV, and in HSE06 and DD-PBE0 at 510 eV. (The cutoffs are smooth, and the program's warnings quote their upper ends, 10% higher.) Another method may prefer another site, spin or path than r²SCAN's. DD-PBE0 is PBE0 with 1/ε∞ of exact exchange, here 0.11. A full shell with a wide gap was tested for a magnetic state only in r²SCAN. There is no spin–orbit coupling, and no thermal or zero-point term. A cell's highest filled and lowest empty Kohn–Sham levels are given where they lie at the guest, shifted for its images, which can put them outside the gap.", "cells": "The film is modelled by 5 periodic cells, with no surface, which were chosen from 8 for a low energy and a wide gap. They were quenched from the melt, with springs to keep hot anions from pairing: 3 by the learned potential NEP89, under 1 GPa, at a median of about 40 K/ps and 2 by the learned potential PET-MAD-S 1.6 at a median of about 300 K/ps. The learned potential PET-MAD-S 1.6 then annealed each briefly and kept whichever of 230 or more local disturbances lowered it, and r²SCAN+rVV10 relaxed it to zero stress. This record uses 2 of them.", "check_against_measurements": "This film and charge haven't been checked. In the method's main check, which it missed, singly charged ions' barriers in SiO₂ and As₂Se₃ were about a quarter too low. Six looser comparisons were from 56% too low to 31% too high, and four disputed or doubtful measurements were missed by factors of 2 to 9.", "known_errors": "Cells' barriers scatter by a median 21% of their mean. A missed chain leaves a barrier too high, and a missed site too low. Searched twice as hard from another seed, 11 barriers under 2.8 eV moved by a mean of 7% (37% at worst). Higher ones are usually too high: 11 moved by a mean of 12% (39% at worst), mostly downwards. The RPA, at r²SCAN's structures, differed from 113 full shells' barriers by a mean of 4%, and VASP's r²SCAN from 14 barriers by 1%. In cells four times as large, 9 barriers at charge +1 moved by a mean of 1.4%, and 3 other saddles weren't found again. Real films have rarer and deeper traps, and other defects, than a few small cells do.", "film_alone": {"atoms_in_a_cell": {"N": 70, "Ta": 42}, "density_g_per_cm3": 10.28, "r²SCAN_permittivity_at_Γ_as_a_median_of_three_cells": {"static": 42.15, "optical": 8.98}, "gap_at_Γ_eV": {"r²SCAN": 1.71, "r²SCAN+rVV10": 1.7, "PBEsol": 1.41, "HSE06": 2.33, "DD-PBE0": 2.14}}, "definitions": "A cell's barrier is the highest top on the lowest chain of hops found that takes the guest from its lowest site to a site at least 10 Å away, and counts from the lowest site. The search, in r²SCAN, pulled the guest from the low sites in many directions, ran elastic bands between some of them, converged the saddles that mattered, and relaxed to both sides of each. The other methods were run only at the first site and r²SCAN's one or two highest tops, so they can miss their own highest. It's that atom's own barrier, with no field and no other defect. The charge is the whole cell's, and the barrier has no correction for its images. The film's strain energy is that of its atoms as they stand, with the guest taken away, over the untouched film. Its lasting change compares the last site with the first, each emptied and relaxed. Two of the film's atoms count as bonded up to 0.33 Å over their covalent radii's sum, unless both are Si, Ge, B or P and they share two or more N, O or C neighbours. A bond is listed as broken or made only if their distance also changes by over 0.5 Å, and a metal's contacts with metals, Si or Ge aren't listed.", "this_charge's_mean_energy_over_the_stablest_at_mid-gap_eV": {"r²SCAN": 0.0, "HSE06": 0.0}, "mean_barrier_eV": {"r²SCAN": 5.47, "r²SCAN+rVV10": 5.45, "PBEsol": 4.93, "HSE06": 5.69, "DD-PBE0": 5.35}, "methods_spread_percent_of_r²SCAN's": 14, "methods_agree_on_the_cells'_order": true, "rates": {"about": "log₁₀ of the rate a second of such a move, from each method's mean barrier, with an assumed prefactor of 10¹³ a second, no field, and the film and the charge unchanged. An error of 0.2 eV is 1.5 powers of ten at 400 °C.", "100 °C": {"r²SCAN": -60.9, "r²SCAN+rVV10": -60.6, "PBEsol": -53.6, "HSE06": -63.8, "DD-PBE0": -59.3, "r²SCAN's_slowest_and_fastest_cells": [-61.0, -60.8]}, "400 °C": {"r²SCAN": -28.0, "r²SCAN+rVV10": -27.8, "PBEsol": -23.9, "HSE06": -29.6, "DD-PBE0": -27.1, "r²SCAN's_slowest_and_fastest_cells": [-28.0, -27.9]}}, "by_cell": {"cell 1": {"search": "10 paths that a learned potential proposed, 256 pulls and 22 bands met 273 sites and 42 converged saddles, in 23,225 force calls, of which the last 5,188 gained little or nothing.", "barrier_eV": {"r²SCAN": 5.48, "r²SCAN+rVV10": 5.46, "PBEsol": 5.33, "HSE06": 5.87, "DD-PBE0": 5.52}, "r²SCAN": {"lowest_site": {"film's_bonds_changed": {"broken": {"Ta–N": 20}, "made": {"Ta–N": 20}}, "neighbours_Å": "N 1.77, N 1.89, N 1.91, N 1.91", "guest's_Bader_charge_e": 2.33, "cell's_moment_μB": 0, "film's_strain_energy_eV": 8.47, "atoms_within_3.6_Å_of_the_guest_xyz": "N 0.03 1.38 -1.11; N -1.28 0.42 1.31; N 1.72 -0.43 0.72; N -0.85 -1.41 -0.98; N 1.76 -0.36 -2.51; Ta -0.09 -1.41 -2.89; Ta 3.15 -0.32 -0.62; Ta -2.35 -2.27 0.30; Ta -2.47 2.00 1.05; N -1.56 -2.24 2.03; N 1.79 1.45 2.57"}, "highest_top": {"distance_from_the_lowest_site_Å": 3.6, "film's_bonds_changed_since_then": {"broken": {"Ta–N": 22}, "made": {"Ta–N": 17}}, "neighbours_Å": "N 1.80, N 1.85, N 2.02, N 2.04, N 2.55, N 2.55", "guest's_Bader_charge_e": 2.23, "cell's_moment_μB": 0, "lowest_empty_level": {"over_the_film's_valence_edge_eV": 0.89, "share_on_the_guest": 0.27}, "film's_strain_energy_eV": 11.52, "atoms_within_3.6_Å_of_the_guest_xyz": "N -0.69 -0.59 1.56; N -1.27 0.13 -1.34; N 0.97 1.57 -0.80; N 1.87 -0.60 0.56; N -1.36 2.10 0.53; N 0.57 -2.28 -1.00; Ta 1.00 -1.97 1.84; Ta 0.54 0.80 -2.75; Ta 2.88 0.57 -0.57; Ta -2.93 0.87 0.14; Ta -0.12 3.41 -0.39; N 2.41 0.29 -2.56; N -0.27 -0.91 -3.44"}, "hops": [{"top_eV": 4.77, "neighbours_at_the_top_Å": "N 1.75, N 1.86, N 1.86, N 2.54, N 2.56", "next_site_eV": 2.03, "neighbours_there_Å": "N 1.77, N 1.89, N 1.91, N 2.09, N 2.23", "guest_moves_Å": 1.8, "film's_largest_move_Å": 2.1, "lesser_sites_passed": 3}, {"top_eV": 5.48, "neighbours_at_the_top_Å": "N 1.80, N 1.85, N 2.02, N 2.04, N 2.55, N 2.55", "next_site_eV": 2.82, "neighbours_there_Å": "N 1.79, N 1.84, N 1.93, N 2.00, N 2.58, N 2.72", "guest_moves_Å": 2.9, "film's_largest_move_Å": 1.9, "lesser_sites_passed": 8}, {"top_eV": 5.14, "neighbours_at_the_top_Å": "N 1.80, N 1.83, N 1.91, N 2.11", "next_site_eV": 2.71, "neighbours_there_Å": "N 1.80, N 1.84, N 2.01, N 2.06, N 2.09", "guest_moves_Å": 2.5, "film's_largest_move_Å": 1.3, "lesser_sites_passed": 1}, {"top_eV": 5.24, "neighbours_at_the_top_Å": "N 1.81, N 1.83, N 1.86, N 2.01", "next_site_eV": 2.36, "neighbours_there_Å": "N 1.88, N 1.95, N 1.97, N 2.04, N 2.25, N 2.36", "guest_moves_Å": 3.7, "film's_largest_move_Å": 3.5, "lesser_sites_passed": 5}, {"top_eV": 4.88, "top_is": "the highest point of a pull or a band, as no saddle converged", "neighbours_at_the_top_Å": "N 1.73, N 1.85, N 1.90, N 2.67, N 2.76", "next_site_eV": 2.22, "neighbours_there_Å": "N 1.82, N 1.86, N 1.90, N 1.97, N 2.31", "guest_moves_Å": 1.7, "film's_largest_move_Å": 0.8}, {"top_eV": 4.18, "neighbours_at_the_top_Å": "N 1.77, N 1.83, N 2.14, N 2.16, N 2.46, N 2.56", "next_site_eV": 3.39, "neighbours_there_Å": "N 1.78, N 1.82, N 1.97, N 2.03, N 2.45", "guest_moves_Å": 2.2, "film's_largest_move_Å": 1.6}], "film's_bonds_changed_at_the_end": {"broken": {"Ta–N": 39}, "made": {"Ta–N": 34}}, "lasting_change_in_the_film_eV": 0.98}}, "cell 2": {"search": "5 paths that a learned potential proposed, 193 pulls and 17 bands met 170 sites and 21 converged saddles, in 14,665 force calls, of which the last 5,642 gained little or nothing.", "barrier_eV": {"r²SCAN": 5.46, "r²SCAN+rVV10": 5.43, "PBEsol": 4.52, "HSE06": 5.51, "DD-PBE0": 5.18}, "r²SCAN": {"lowest_site": {"film's_bonds_changed": {"broken": {"Ta–N": 7}, "made": {"Ta–N": 9}}, "neighbours_Å": "N 1.89, N 1.90, N 1.90, N 1.97, N 2.12", "guest's_Bader_charge_e": 2.41, "cell's_moment_μB": 0, "film's_strain_energy_eV": 8.14, "atoms_within_3.6_Å_of_the_guest_xyz": "N 0.36 0.90 1.63; N 1.62 -0.79 -0.60; N -1.42 0.97 -0.81; N -0.97 -1.71 -0.09; N 1.15 1.51 -0.96; N 0.83 -1.97 1.91; Ta 2.04 2.11 1.16; Ta 1.88 -2.61 0.14; Ta 2.88 0.63 -1.56; Ta -2.99 1.54 0.46; Ta -3.03 -1.55 -0.33; N -2.69 0.43 2.08; Ta 0.92 -0.50 3.27; Ta -0.92 -3.02 1.41"}, "highest_top": {"distance_from_the_lowest_site_Å": 4.6, "film's_bonds_changed_since_then": {"broken": {"Ta–N": 7}, "made": {"Ta–N": 10}}, "neighbours_Å": "N 1.91, N 1.92, N 1.93, N 2.08, N 2.30, N 2.38, N 2.65", "guest's_Bader_charge_e": 2.11, "cell's_moment_μB": 0, "lowest_empty_level": {"over_the_film's_valence_edge_eV": 0.02, "share_on_the_guest": 0.22}, "film's_strain_energy_eV": 8.84, "atoms_within_3.6_Å_of_the_guest_xyz": "N -0.64 -1.34 -1.19; N 0.86 -1.15 1.27; N 1.66 0.98 0.01; N -0.31 1.34 1.55; N -2.02 1.09 -0.17; N -0.27 1.56 -1.77; N -1.63 -1.59 1.36; Ta -0.43 2.64 -0.04; Ta 1.55 0.62 2.24; Ta -0.16 -2.83 0.29; Ta 0.53 0.02 -2.88; Ta -1.53 0.00 2.51; N 1.84 -1.21 -2.32; Ta -2.43 1.29 -2.21; N 1.72 -3.10 -0.27"}, "hops": [{"top_eV": 3.41, "top_is": "the highest point of a pull or a band, as no saddle converged", "neighbours_at_the_top_Å": "N 1.78, N 1.85, N 1.95, N 2.14, N 2.66", "next_site_eV": 1.2, "neighbours_there_Å": "N 1.76, N 1.87, N 1.91, N 1.98, N 2.63, N 2.63", "guest_moves_Å": 1.8, "film's_largest_move_Å": 1.2, "lesser_sites_passed": 2}, {"top_eV": 4.62, "neighbours_at_the_top_Å": "N 1.84, N 1.88, N 1.92, N 2.27, N 2.35, N 2.38", "next_site_eV": 2.04, "neighbours_there_Å": "N 1.79, N 1.90, N 1.94, N 2.08, N 2.23, N 2.39", "guest_moves_Å": 3.5, "film's_largest_move_Å": 1.2, "lesser_sites_passed": 5}, {"top_eV": 5.46, "neighbours_at_the_top_Å": "N 1.91, N 1.92, N 1.93, N 2.08, N 2.30, N 2.38, N 2.65", "next_site_eV": 2.17, "neighbours_there_Å": "N 1.78, N 1.81, N 1.89, N 2.02, N 2.32", "guest_moves_Å": 2.8, "film's_largest_move_Å": 1.9, "lesser_sites_passed": 1}, {"top_eV": 3.19, "neighbours_at_the_top_Å": "N 1.74, N 1.85, N 2.03, N 2.31, N 2.54, N 2.64", "next_site_eV": 2.16, "neighbours_there_Å": "N 1.75, N 1.85, N 1.92, N 2.15, N 2.36", "guest_moves_Å": 1.7, "film's_largest_move_Å": 0.3, "lesser_sites_passed": 1}, {"top_eV": 3.99, "neighbours_at_the_top_Å": "N 1.85, N 1.97, N 2.00, N 2.01, N 2.01, N 2.63", "next_site_eV": 2.11, "neighbours_there_Å": "N 1.70, N 1.81, N 2.10, N 2.23", "guest_moves_Å": 2.5, "film's_largest_move_Å": 0.9, "lesser_sites_passed": 3}, {"top_eV": 3.45, "neighbours_at_the_top_Å": "N 1.66, N 1.91, N 2.08, N 2.33, N 2.57", "next_site_eV": 2.62, "neighbours_there_Å": "N 1.70, N 1.92, N 2.05, N 2.16, N 2.18, N 2.48", "guest_moves_Å": 1.6, "film's_largest_move_Å": 2.9, "lesser_sites_passed": 1}], "film's_bonds_changed_at_the_end": {"broken": {"Ta–N": 14}, "made": {"Ta–N": 16}}, "lasting_change_in_the_film_eV": 2.96}}}, "doubts": ["Some of these results are doubtful; see the notes after them."], "notes_on_the_results": {"doubts": ["In cell 2 the guest leaves the film damaged, so a lower way probably exists, which may be a collective one."]}, "run_times": ["further relaxations at one charge, in r²SCAN at the searches' cutoff, in our DFT code, 2 runs (113 atoms): 99 to 141 s each on one H100.", "a stretch of the search for hops, in r²SCAN at the searches' cutoff, in our DFT code, 5 runs (113 atoms): 418 to 1,169 s each on one H100.", "searches for saddles and their ends with a learned potential, and not DFT, 4 runs (113 atoms): 679 to 1,036 s each on one shared H100.", "saddles from proposed paths, in r²SCAN at the searches' cutoff, in our DFT code, 2 runs (113 atoms): 187 to 417 s each on one H100.", "bands that could complete a lower chain, in r²SCAN at the searches' cutoff, in our DFT code, 2 runs (113 atoms): 47 to 86 s each on one H100.", "single points in r²SCAN, with the search for lower states, in our DFT code, 8 runs (112 to 113 atoms): 617 to 2,316 s each on 8 vCPUs (AMD EPYC, Intel Xeon, Intel Xeon Platinum 8488C).", "single points in r²SCAN, then r²SCAN+rVV10, then PBEsol, with the search for lower states, in our DFT code, 4 runs (113 atoms): 266 to 2,057 s each on 8 vCPUs (AMD EPYC, Intel Xeon, Intel Xeon 6975P-C).", "single points in HSE06, then DD-PBE0, with the search for lower states, in our DFT code, 4 runs (113 atoms): 19 to 82 s each on one H100.", "relaxations of the film with the guest taken out, in r²SCAN at the searches' cutoff, in our DFT code, 2 runs (112 atoms): 623 to 625 s each on 4 vCPUs (AMD EPYC)."]}